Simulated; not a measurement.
{"formula": "U2Ti", "space_group": "P6/mmm", "property": "surface energy and work function", "of": {"face": "(0 0 0 1)", "terminations": ["Ti, with 2 U at 1.39 Å beneath it as cut", "2 U, with Ti at 1.39 Å beneath it as cut"]}, "method": {"name": "r²SCAN on a slab", "program": "dft", "known_error": "In our r²SCAN tests, work functions were 0.2 eV too low on average and up to 0.7 (37 faces of 16 crystals), and five elements' mean surface energies within 21% of measurement; compounds' are untested."}, "notes": ["The slab has no spin, so any moment that U would take up at the face is left out.", "The surface stress is rough: in our test on one face of a metal, it went from 0.8 to 1.9 N/m with the mesh and the thickness.", "The cut breaks 30.7 U–Ti (3.08 Å), 10.2 U–U (2.78 Å) and 5.1 Ti–Ti (2.78 Å) bonds per nm², for the two new faces together.", "The slab's two sides differ, so its energy and stress are their means, and any pair of numbers is in the order of the terminations.", "The slab is bare and stoichiometric. A learned potential (PET-OMat) chose its cut and starting positions, from which r²SCAN relaxed it, with its middle held. A reconstruction may have been missed, and no other thickness was tried.", "The values leave out spin–orbit coupling.", "The remaining notes are on the crystal's structure and ground state.", "DFT can miss strong correlation in the 5f bands of uranium, so the real states at the Fermi level may be quite different."], "caution": "Some of these results are doubtful; see the notes after them.", "values": {"mean_surface_energy_J_per_m2": 2.37, "work_function_eV": [3.35, 3.42], "mean_tensile_surface_stress_averaged_over_directions_N_per_m": 1.9, "outer_atoms_move_out_from_slab_middle_A": [{"Ti": -0.05}, {"U": -0.11}]}, "structure": {"cell": {"a": 4.749, "c": 2.784}, "sites": [["U", "2c", "1/3", "2/3", 0], ["Ti", "1b", 0, 0, 0.5]], "relaxed_in": "r²SCAN", "starting_structure": "a measured one from the Crystallography Open Database", "slab": {"atoms": 18, "thickness_A": 16.7, "surface_cell": {"a": 4.75, "b": 4.75, "gamma": 120.0}}}, "ground_state": {"method": "r²SCAN", "program": "dft", "energy_above_hull_meV_per_atom": 0, "magnetic_order": "none"}, "notes_on_the_results": {"notes": ["Those differ slightly, which adds to the error of any difference between the runs, and can by itself fail a check.", "Another cut of this face gives 2.32 J/m².", "The remaining notes are on the crystal's structure and ground state.", "Its volume ends 5% smaller than in the measured structure from which it began, which is beyond the usual error."]}, "run_times": {"this_property": ["The learned potential PET-OMat, first guess at the structure, which DFT may not use (3 atoms): 7 s on 4 vCPUs (Intel Xeon).", "The learned potential PET-OMat, screening and relaxations of candidate slabs, 3 runs (at most 112 atoms): from 20 s (1 face) to 72 s (11 faces) on 16 vCPUs (AMD EPYC), summing to 1.9 min.", "r²SCAN relaxation in a fixed cell (21 atoms, 64 k-points, cell with vacuum, 6 steps): 9.4 min on 4 vCPUs (AMD EPYC 9R45).", "r²SCAN relaxation in a fixed cell (36 atoms, 40 k-points, cell with vacuum, 5 steps): 14 min on 16 vCPUs (Intel Xeon).", "r²SCAN single point, 3 runs: from 19 s (6 atoms, 2,016 k-points) to 3.7 min (36 atoms, 84 k-points, cell with vacuum) on 16 vCPUs (AMD EPYC), summing to 6.7 min.", "r²SCAN single point (3 atoms, 4,176 k-points): 1.9 min on 4 vCPUs (Intel Xeon Platinum 8488C).", "r²SCAN relaxation in a fixed cell, 3 runs (cell with vacuum): from 18 s (12 atoms, 104 k-points, 4 steps) to 53 s (24 atoms, 52 k-points, 4 steps) on 16 vCPUs (AMD EPYC), summing to 97 s.", "r²SCAN single point, 3 runs: from 17 s (6 atoms, 1,920 k-points) to 51 s (24 atoms, 120 k-points, cell with vacuum) on 16 vCPUs (AMD EPYC), summing to 89 s.", "r²SCAN single point, 3 runs: from 13 s (3 atoms, 3,456 k-points) to 64 s (18 atoms, 144 k-points, cell with vacuum) on 4 vCPUs (AMD EPYC), summing to 2.1 min.", "Together these used 7.7 vCPU-hours.", "These runs were for 5 cuts of its faces together."]}}